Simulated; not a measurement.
{"property": "adsorption energy", "adsorbate": "BuOH", "adsorbate_name": "butanol", "adsorbate_formula": "C4H10O", "surface": "amorphous SiO₂ with 4.1 OH per nm²", "series": ["Adsorption of water and the alcohols, ROH, on amorphous SiO₂ with 4.1 OH per nm², changing the group R", "Adsorption of butyl compounds, BuX, on amorphous SiO₂ with 4.1 OH per nm², changing the head group X", "Adsorption of BuOH on hydroxylated amorphous oxides, changing the oxide", "Adsorption of BuOH on the metals, nitrides and oxides that meet in selective deposition, changing the surface", "Adsorption of BuOH on amorphous SiO₂, changing how the surface is ended"], "definition": "The energy of the slab with one adsorbate, less those of the relaxed clean slab and the free adsorbate, so that a negative one means binding. It has no zero-point, thermal or spin–orbit term.", "method": "Plane-wave PAW DFT, with a dipole correction and Gaussian smearing of 0.01 eV, extrapolated to none. r²SCAN+rVV10 relaxed the slabs at a cutoff of 570 eV with the Γ point. rev-vdW-DF2, RPBE-D3, HSE06-D3 and ωB97M-V are self-consistent single points on those structures, at 510 eV (570 for ωB97M-V). D3 is the dftd3 library's, with zero damping for RPBE and Becke–Johnson damping for HSE06. The free adsorbate is in a box, at Γ, relaxed from a conformer that the learned potential OrbMol chose. The DFT code's cutoffs are the middle of a smooth edge, and its single points have its search for lower electronic states. The slab's runs have no spin, and that with the adsorbate was tested for a magnetic state.", "slab": "The slab was cut from a glass that the learned potential PET-MAD-S 1.6 quenched from the melt, and that r²SCAN+rVV10 relaxed to zero stress. Its lower part is held, and the cut bonds there are capped with H or OH. That potential chose which silanols to condense, and annealed the top, and r²SCAN+rVV10 then chose among several forms. Its cell has 60 O, 29 Si and 12 H, and one adsorbate on one side, which is 0.69 per nm².", "search": "The learned potential PET-MAD with D3 and another learned potential proposed poses from 240 starts and 48 further moves. DFT took a few steps in 10 trials, and went on to relax 4. The search was for the whole molecule, and didn't look for its reactions, whose products may lie much lower. Starts were put in contact, so a barrier may lie between the gas and a structure here.", "known_errors": "Against 14 measured energies of small molecules on hydroxylated silica, r²SCAN+rVV10 failed our check. It missed them by 0.51 eV on average (95% of their mean), mostly binding too strongly, and changes between like cases by 0.30 eV (326%). The other methods' errors in the energies were 83% in rev-vdW-DF2, 78% in RPBE-D3, 101% in HSE06-D3 and 93% in ωB97M-V. All but one of those cases set a powder against the best site of a small patch of glass, which has deep hollows and strained Si. They leave out additions across a Si–O bond, by a rule made after the first results. On quartz, the one crystal, r²SCAN+rVV10's error was 5%. In 76 adsorptions of molecules on silicon and, less often, its oxide and nitride, mostly weak ones, the mean differences from our values corrected to CCSD(T) were 8% (0.05 eV) for r²SCAN+rVV10, 10% for rev-vdW-DF2, 12% for ωB97M-V, 15% for RPBE-D3 and 17% for HSE06-D3. In 70 random cases, two searches that were at least as thorough as this one differed by over 0.05 eV in five (by up to 1.2 eV, or about 50%), and in a sixth only one of them found a minimum with the molecule whole. So a lower structure is missed in a few per cent or more. In 25 cases, 1.3 to 2 times the area moved the energy by 0.02 eV on average (1%), and 0.19 at most. In 27 cases on nine crystalline faces, a slab half as thick again moved it by 0.01 eV on average (1%) and 0.08 at most, but on rutile TiO₂(110) the thickness moved it by up to 0.3 eV (12%). ", "notes": ["This is one patch of 1.5 nm² of one glass, whose sites differ from each other and from other patches'. It has strained small rings, and hollows about 5 Å deep.", "The energies here count from a higher, metastable form."], "adsorption_energy_eV": {"r²SCAN+rVV10": -1.19, "rev-vdW-DF2": -1.15, "RPBE-D3": -1.1, "HSE06-D3": -1.23, "ωB97M-V": -1.17}, "agreement": "The 5 functionals agree on the sign. They span 0.13 eV, or 11% of r²SCAN+rVV10's value.", "log10_of_the_desorption_rate_per_s": {"about": "Only an estimate, which takes the binding energy for the barrier. Its prefactor of 1e16 per second is assumed, and could be off by two or three powers of ten. Each 0.1 eV of error in the energy is about another, and r²SCAN+rVV10 mostly binds too strongly, so the true rate is probably higher, and may lie outside the range. A reaction may come first.", "150 °C": {"r²SCAN+rVV10": 2, "range_over_the_functionals": [1, 3]}, "300 °C": {"r²SCAN+rVV10": 6, "range_over_the_functionals": [5, 6]}}, "in_r²SCAN+rVV10": {"geometry": {"about": "A bond here is a distance within 0.4 Å of the sum of two covalent radii, or 0.3 Å with H.", "binding": "No atom of it is within bonding distance of the surface. It donates 1 hydrogen bond and accepts 1 hydrogen bond.", "hydrogen_bonds_ang": [{"surface O–H···O": 1.59}, {"adsorbate O–H···O": 1.86}], "height_of_its_lowest_C_over_the_outermost_O_ang": -1.39, "its_most_changed_bonds_free_and_adsorbed_ang": {"C–O": [[1.427, 1.445]], "O–H": [[0.96, 0.972]]}, "largest_move_in_the_slab_but_for_H_ang": {"O": 0.06}, "shortest_distance_to_its_periodic_images_ang": 7.36}, "parts_of_the_energy_eV": {"straining_the_slab": 0.1, "straining_the_adsorbate": 0.03, "joining_the_two_in_those_shapes": -1.32}, "rVV10's_term_within_the_whole_eV": -0.39, "bader_charges_e": {"net_on_the_adsorbate's_atoms": 0.05, "at_its_closest_bonds_before_and_after": {"surface H (which had bonds to 1 O)": [0.62, 0.66], "adsorbate O (which had bonds to 1 C and 1 H)": [-1.12, -1.16], "adsorbate H (which had bonds to 1 O)": [0.56, 0.62], "surface O (which had bonds to 1 H and 1 Si)": [-1.44, -1.44]}}, "dipole_of_the_free_adsorbate_debye": 1.44, "shift_of_the_vacuum_level_on_adsorption_eV": -0.16, "other_relaxed_structures": [{"binding": "No atom of it is within bonding distance of the surface. It donates 1 hydrogen bond and accepts 2 hydrogen bonds.", "energy_from_the_same_zero_eV": -1.1}, {"binding": "No atom of it is within bonding distance of the surface. It accepts 2 hydrogen bonds.", "energy_from_the_same_zero_eV": -1.07}], "structure": {"about": "In Å, from the slab's nearest atom, with z along the outward normal.", "cell_ang": [[12.048, 0.0, 0.0], [-0.184, 12.041, 0.0], [0.0, 0.0, 32.0]], "adsorbate": ["C 5.00 0.46 -0.89", "C 4.04 -0.64 -0.47", "C 3.06 -0.16 0.61", "C 1.98 -1.16 0.95", "O 1.03 -1.20 -0.14", "H 5.58 0.81 -0.03", "H 5.70 0.10 -1.65", "H 4.47 1.32 -1.30", "H 4.59 -1.50 -0.08", "H 3.47 -1.00 -1.33", "H 3.62 0.08 1.52", "H 2.59 0.78 0.29", "H 2.41 -2.16 1.08", "H 1.46 -0.87 1.87", "H 0.52 -2.03 -0.07"], "nearest_atoms_of_the_slab": ["H 0.00 0.00 0.00", "O -0.52 -3.57 0.05", "O 1.97 0.07 -3.07", "H -0.64 -4.09 0.84", "O 7.40 -1.77 -2.16", "O -0.66 0.75 0.11", "O 2.23 2.65 -1.97", "O 7.39 2.87 -0.29", "O -1.07 -2.69 -2.28", "H 7.84 -0.81 0.38", "Si -1.50 -3.83 -1.23", "O 2.21 -2.61 -3.46", "O 8.20 1.52 -2.50", "O 6.49 -3.79 -0.72", "O 7.57 -1.75 0.50", "O 4.39 2.51 -4.10", "O 8.65 0.58 -0.05", "Si 8.52 1.93 -0.95", "Si 1.56 -1.21 -4.01", "O 0.41 3.21 -0.26", "Si 7.64 -2.66 -0.80", "Si 1.44 1.60 -2.95", "H 7.29 3.80 -0.54", "Si -0.59 2.05 -0.84", "O 6.67 3.47 -3.19", "Si 5.22 3.88 -3.77", "Si 7.87 -2.09 -3.67", "Si 1.43 3.92 -1.31"]}}, "orbital_levels_from_the_vacuum_eV": {"about": "A thin slab's edges differ from a thick crystal's, and may be those of either face. An empty level within 1.2 eV of the vacuum is left out.", "r²SCAN+rVV10": {"clean_slab_over_the_whole_zone": {"highest_filled": -8.15, "lowest_empty": -1.94}, "free_adsorbate": {"highest_filled": -6.48}, "with_the_adsorbate_on_the_mesh": {"highest_filled": -7.28, "lowest_empty": -1.75, "shares_of_those_on_the_adsorbate": [0.93, 0.04]}}, "HSE06": {"clean_slab_over_the_whole_zone": {"highest_filled": -9.09, "lowest_empty": -1.75}, "free_adsorbate": {"highest_filled": -7.42}, "with_the_adsorbate_on_the_mesh": {"highest_filled": -8.09, "lowest_empty": -1.53, "shares_of_those_on_the_adsorbate": [0.94, 0.04]}}}, "runs_below": "They are those on the slab with its adsorbate, and any that ran out of memory. The references' had like inputs, and are left out with their warnings. The first steps were stopped after six on purpose, which the DFT code can call a failure.", "run_times": ["relaxations with a learned potential, and not DFT (116 atoms): 53 s on one shared H100.", "search for poses with the learned potential PET-MAD-S 1.6.0 and D3 (116 atoms): 1,207 s on 16 vCPUs (Intel Xeon).", "r²SCAN+rVV10 first steps from several poses in the DFT code, 3 runs (116 atoms): 110 to 279 s each on 8 vCPUs (AMD EPYC).", "r²SCAN+rVV10 relaxation, 4 runs (116 atoms): 27 to 399 s each on 8 vCPUs (AMD EPYC, Intel Xeon).", "r²SCAN+rVV10 single point, 3 runs (116 atoms): 71 to 218 s each on 8 vCPUs (AMD EPYC).", "rev-vdW-DF2 and RPBE single points (116 atoms): 30 s on 8 vCPUs (AMD EPYC).", "HSE06 single point (116 atoms): 15 s on one H100.", "ωB97M-V single point (116 atoms): 21 s on one H100."]}